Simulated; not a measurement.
{"formula": "Zr2VSe4", "space_group": "C2/m", "property": "magnetic ground state among collinear orders", "method": {"name": "r²SCAN", "program": "dft", "known_error": "On metals of V to Ni other than oxides and halides in our tests, it told rightly whether a magnet has a net moment or is an antiferromagnet in 82 of 96, made strong magnets' net moments 14% too large on average, and gave moments to 13 of 22 that have no magnetic order. Its competing phases and elements may have used any of our builds. Put on one zero, their energies agreed within 0.13 meV per atom in nine of ten, but about one magnetic run in fifty ended in another state."}, "notes": ["The moments are spins alone, and a site's is that within a sphere whose radius is about 0.4 of its atom's shortest bond.", "Plain r²SCAN's moments in the antiferromagnetic metals that we tested were about right where the measured ones are large, but 1 to 2 μB too high where those are about 2 μB or less. Plain r²SCAN also gives moments, small or large, to many metals that have no magnetic order.", "Without a U, r²SCAN can turn an insulating sulfide or selenide with moments into a metal, as r²SCAN did GaV₄S₈ in our tests, though most such metals had no gap in HSE06 either."], "caution": "Some of these results are doubtful; see the notes after them.", "structure": {"cell": {"a": 14.197, "b": 3.689, "c": 6.52, "beta": 117.05}, "sites": [["Zr", "4i", 0.2541, 0, 0.2728], ["V", "2a", 0, 0, 0], ["Se", "4i", 0.1134, 0, 0.4432], ["Se", "4i", 0.3779, 0, 0.043]], "relaxed_in": "r²SCAN", "starting_structure": "a calculated one from the Alexandria database"}, "values": {"magnetic_order": "antiferromagnetic", "kind_of_order_is_decided_in_this_method": true, "net_moment_μB_per_formula_unit": 0.0, "site_moments_μB": {"Zr": [0.07, -0.07], "V": [2.2, -2.2]}, "list_of_orders": [{"order": "the ground state's order (spins opposed in all of the V–V pairs at 3.72 Å, half at 6.53 Å and half at 7.29 Å)", "energy_meV_per_magnetic_atom": -29}, {"order": "spins opposed in all of the V–V pairs at 3.72 Å, all at 6.53 Å and half at 7.29 Å", "energy_meV_per_magnetic_atom": -27}, {"order": "spins opposed in half of the V–V pairs at 3.72 Å, all at 6.53 Å and 1/4 at 7.29 Å", "energy_meV_per_magnetic_atom": -25}, {"order": "spins opposed in all of the V–V pairs at 3.72 Å, none at 6.53 Å and half at 7.29 Å", "energy_meV_per_magnetic_atom": -24}, {"order": "parallel spins", "energy_meV_per_magnetic_atom": 0}]}, "ground_state": {"method": "r²SCAN", "program": "dft", "energy_above_hull_meV_per_atom": 13}, "notes_on_the_results": {"notes": ["By their coarse meshes of k-points, the list's energies can be several meV off.", "Spins are opposed in all of the V–V pairs at 3.69 Å.", "This is the lowest state found from 11 collinear starts. The list's distances and energies, per V, are from rougher runs with fewer k-points, on the structure relaxed from parallel spins. With the two compared states relaxed and with the full k-points, this state lies 31 meV per V below parallel spins. The list leaves out further states, from −23 up.", "In its magnetic order, a distortion shifts atoms by up to 0.01 Å, which is averaged out in the structure that is given."]}}